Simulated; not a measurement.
{"formula": "Sr2GaSbO6", "space_group": "I4/m", "property": "point defect", "of": {"defect": "Ga vacancy"}, "method": {"name": "r²SCAN supercell at one k-point, searched from several starting structures in PBEsol, corrected for its size, and set against HSE06's band edges", "program": "VASP 6.6.1, with our DFT code for the band edges and the permittivity, and pydefect 0.10.1 for the correction", "known_error": "This sort of defect wasn't checked systematically, but donors' levels deeper than 0.1 eV were 0.4 eV from measured ones on average, and anion vacancies' 0.6 eV, and localised holes were up to 0.8 eV too deep; formation energies were 0.5 eV off for Schottky and Frenkel pairs, nearly all in halides, and a like calculation of neutral oxygen vacancies was 0.8 eV off."}, "notes": ["Charges from +3 to −3 were calculated, in a supercell of 60 atoms whose images lie 9.6 Å apart. There, at one mean-value k-point, away from Γ, VASP relaxed 61 defect structures with PBEsol, and then, with r²SCAN, the best at each charge that the defect held. A relaxation stops, often at its first step in the second functional, once it is predicted to gain under 4 meV more in the first or 8 meV in the second, and that gain is counted. One that runs out of steps may have up to 50 meV left. The size correction (after Kumagai and Oba) uses a static permittivity of 17.3 to 17.6 by axis.", "At a charge of −1 or above, the vacancy's holes can bond the anions around it in many ways. So further starting structures brought those anions together, or moved one towards the empty site. The most promising new structures, if any, were also relaxed in r²SCAN, and count where it finds them clearly lower. A still lower one isn't ruled out.", "The remaining notes are on the crystal's structure and ground state.", "The gap in r²SCAN is typically 20 to 30% too narrow, by our tests."], "caution": "Some of these results are doubtful; see the notes after them.", "structure": {"cell": {"a": 5.535, "c": 7.961}, "sites": [["Sr", "4d", 0, 0.5, 0.25], ["Ga", "2a", 0, 0, 0], ["Sb", "2b", 0, 0, 0.5], ["O", "4e", 0, 0, 0.2513], ["O", "8h", 0.2151, 0.2847, 0]], "relaxed_in": "r²SCAN", "starting_structure": "a calculated one from the Materials Project"}, "values": {"host_band_gap_eV": 3.23, "stable_charges": null, "transition_levels": [{"charges": "+3/+1", "above_valence_band_eV": null, "below_conduction_band_eV": null}, {"charges": "+1/0", "above_valence_band_eV": null, "below_conduction_band_eV": null}, {"charges": "0/-1", "above_valence_band_eV": null, "below_conduction_band_eV": null}, {"charges": "-1/-2", "above_valence_band_eV": null, "below_conduction_band_eV": null}, {"charges": "-2/-3", "above_valence_band_eV": 1.53, "below_conduction_band_eV": 1.7, "kind": "hole localised at the defect"}], "formation_energy_with_fermi_level_at_valence_band_top_eV": {"+3": 3.11, "+1": 4.49, "0": 5.58, "-1": null, "-2": 7.87, "-3": 9.4}, "formation_energy_with_fermi_level_in_mid_gap_eV": 4.55, "growth_for_these_energies": {"favours_the_defect": "most", "chemical_potentials_from_elements_at_0_K_eV": {"Ga": -4.03}, "in_equilibrium_with": ["O₂ gas at 1000 K and 1 bar", "solid Sr₆Sb₂O₁₁ (structure by analogy)", "solid Sr₂Sb₂O₇ from the Materials Project"]}, "opposite_growth": {"chemical_potentials_from_elements_at_0_K_eV": {"Ga": -1.65}, "in_equilibrium_with": ["solid Sr₃Ga₄O₉ from the Materials Project", "solid SrGa₂O₄ from the Materials Project", "solid Sr₂Sb₂O₅ (structure by analogy)"], "adds_to_formation_energy_eV": 2.38}, "unpaired_electrons": {"+3": 0, "+1": 0, "0": 1, "-1": 0, "-2": 1, "-3": 0}, "capture_of_a_carrier": {"charge_before": -2, "captures": "electron", "zero_phonon_line_eV": 1.7, "relaxation_energy_eV": 1.34, "mean_phonon_energy_meV": 52, "huang_rhys_factor": 26.0, "classical_barrier_to_nonradiative_capture_eV": 0.02, "emission_peak_if_radiative_eV": null, "emission_width_at_300_K_eV": null}}, "ground_state": {"method": "r²SCAN", "program": "our DFT code", "energy_above_hull_meV_per_atom": 0, "magnetic_order": "none"}, "notes_on_the_results": {"notes": ["Aligned by the mean electrostatic potential, HSE06's valence-band top lies 0.84 eV below r²SCAN's, and its conduction-band bottom 0.22 eV above r²SCAN's, whose gap is 2.18 eV with the supercell's settings. These values leave out spin–orbit coupling, which hardly changes the ground state's gap. Unless it is said below, a deep level stays put while those edges move, so its depth changes by that edge's shift.", "The charges' crossing (0/−3) lies 1.27 eV above the valence-band top. At the level (−2/−3) the hole is localised on a pair of O that were 2.79 Å apart. Its energy is taken from the orbital that it empties, in the distorted cell with that orbital filled, since r²SCAN would spread it out, and moves with the valence-band top from r²SCAN to HSE06.", "At a charge of −3, its 6 nearest O (at first 1.98 to 2.00 Å away) move about 0.15 Å outwards. At a charge of 0, with one unpaired electron and 83% of the atoms' spin on two O, one O atom nearby moves 1.3 Å, and then has 1 O at 1.35 Å. At a charge of +1, one O atom nearby moves 1.6 Å, and then has 2 O at 1.42 to 1.51 Å. At a charge of +3, one O atom nearby moves 1.9 Å, into the empty site, and then has 2 O at 1.37 to 1.58 Å, while one other O atom moves 1.3 Å, and 4 atoms have between them formed 3 O–O bonds of 1.37 to 1.58 Å. At a charge of −2 the defect has the localised hole. It is shared by two O, which close from 2.79 to 2.45 Å and hold 63% and 26% of its orbital.", "At a charge of −2 the defect can capture an electron from the conduction-band bottom, which frees 1.70 eV. The atoms then move, by 3.2 amu^½ Å in mass-weighted distance, and give 1.34 eV to phonons, so the emission peaks at 0.36 eV. Of that relaxation, 0.40 eV is the correction for the cell's size, mostly for the ions' polarisation beyond it. The motion and its forces are only those within the cell. By the forces that set off that motion, the phonons' mean energy is 52 meV, and so the Huang–Rhys factor is 26. That makes the band 0.62 eV wide at half its height in the cold, and 0.71 eV at 300 K. The two states' parabolas cross 0.02 eV up, which is the classical barrier to capture without light. Any error in HSE06's gap passes into these energies. Stiff modes rule the phonons' mean energy, so the Huang–Rhys factor is a lower bound. By these energies so much of what the capture frees goes to phonons that it would hardly give light, so its peak and width are only for information. In our tests in GaN, this method's emission peaks were 0.15 to 0.9 eV too low.", "This method gives each carrier all of its band edge's move from r²SCAN to HSE06, or none of it, though a carrier may really take a part. Carriers that several atoms near the defect share are given none, which may leave the calculated state too low at a charge of 0. That leaves the list of stable charges and the levels (+1/0) and (0/−2) unsettled.", "These further numbers aren't settled. A state at a charge of +2 isn't counted, since this method can't put a further, loosely held hole on the same footing as the trapped first one. If it is counted, then by r²SCAN's own states, at +3, +2, +1, 0, −1, −2 and −3, without the trapped one, (+3/+2) lies 0.55 eV above the valence-band top, and (+2/+1) lies 0.83 eV above the valence-band top. With the Fermi level at (+3/+1), the uncounted state at a charge of +2 lies 0.14 eV below the two that cross there. That leaves the list of stable charges and the level (+3/+1) unsettled.", "The closed shell at a charge of −1 came out unstable beside a stable open one, from whose structure it wasn't started. So a lower form or spin of it may have been missed, and its energy and levels aren't settled. With the Fermi level at the valence-band top, Sb on Ga's site and a distant vacancy of Sb together seem to cost less, so there this vacancy may turn into such a pair. The charge +2 came out stable among r²SCAN's own states, so the level that skips it may be false. By this method a hole also traps itself in the perfect crystal, by 0.35 eV, so no more than the rest of its depth binds it to the defect.", "These numbers aren't settled, and are only for information. The charges that came out stable are +3, +1, 0, −2 and −3. With the Fermi level at the valence-band top, the formation energy came out at 7.38 eV at a charge of −1. Counted from the valence-band top, the runs put the level (+3/+1) at 0.69 eV, the level (+1/0) at 1.10 eV and the level (0/−2) at 1.14 eV.", "O₂ is taken as no richer than at 1000 K and 1 bar, and all else is at 0 K. With the Fermi level less than 0.10 eV below the conduction-band bottom its energy is below zero, so it would form until it had pushed the Fermi level back.", "The size correction reaches 1.9 eV, so the energy at a charge of −3 is less sure. Its structure at a charge of −1 isn't described here, and may differ by bonds that are broken or made. Only the nearest neighbours are listed, so longer bonds may be left out. HSE06 often makes so wide a gap too narrow, by a few tenths of an eV or, in the widest, by over 2 eV, so levels may lie further from one edge or both than is given, and one just inside the true gap may be missed. The edges' error also passes into the formation energies of charged states, and of those with a shallow or localised carrier.", "Separate calculations, on this crystal or similar ones, suggest that, at a charge of +3, the vacancy may have a lower structure than this search found. So a level may be off by some tenths of an eV. The values and notes are for the structures that were found, which may persist behind a barrier that wasn't calculated."]}, "run_times": {"this_property": ["Our DFT code, HSE06 single point with band energies (10 atoms, 4×4×4 k-mesh, bands at 2 k-points): 12 s on 16 vCPUs (AMD EPYC).", "Our DFT code, r²SCAN single point with band energies (10 atoms, 6×6×6 k-mesh, bands at 4 k-points): 12 s on 4 vCPUs (Intel Xeon Platinum 8259CL).", "Our DFT code, r²SCAN DFPT Γ-point phonons, permittivity and Born charges with their ground state (10 atoms, 5×5×5 k-mesh, further k-points of its own for the field's response): 45 s on 4 vCPUs (AMD EPYC 9R45).", "pydefect, finite-size charge corrections, 73 runs: 2 to 4 s each on 4 vCPUs, summing to 3.2 min.", "Its runs, timed or not, include those on the perfect crystal, and any on an element, but not those behind its hull of competing phases."]}}